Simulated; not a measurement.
{"formula": "Ba2Cu2Si", "space_group": "R-3m", "property": "plasma frequency and Fermi velocity", "method": {"name": "r²SCAN+rVV10", "program": "The DFT code and BoltzTraP2 26.3.1", "known_error": "In our tests on 28 metals, its plasma frequencies missed the measured ones by 13% in the median and were mostly too high, most of all in the magnets Fe and FeSn, at 1.7 and 2.6 times the measured."}, "notes": ["BoltzTraP2 interpolated the bands from 1403 irreducible k-points. The sums over the Fermi surface are at 300 K, without spin–orbit coupling. The plasma frequency is Drude's, unscreened. All electrons are taken to have one mean free path λ, which isn't calculated. Correlations that make electrons heavier are left out.", "These are the figures of the magnetic order that is given, and can change much with that order."], "caution": "The crystal's structure or ground state is in some doubt; see the notes after the results.", "structure": {"cell": {"a": 4.16, "c": 27.98}, "sites": [["Ba", "6c", 0, 0, 0.4319], ["Cu", "6c", 0, 0, 0.3203], ["Si", "3a", 0, 0, 0]], "relaxed_in": "r²SCAN+rVV10", "starting_structure": "a calculated one from the Alexandria database"}, "values": {"plasma_frequency_eV": 3.12, "rms_fermi_velocity_1e5_m_per_s": 6.36, "resistivity_times_mean_free_path_1e-16_ohm_m2": 34.7, "lowest_plasma_frequency_eV": 1.8, "highest_plasma_frequency_eV": 3.6, "resistivity_times_mean_free_path_along_best_axis_1e-16_ohm_m2": 27.0, "resistivity_times_mean_free_path_along_worst_axis_1e-16_ohm_m2": 80.8}, "ground_state": {"method": "r²SCAN+rVV10", "program": "dft", "energy_above_hull_meV_per_atom": null, "magnetic_order": "antiferromagnetic"}, "notes_on_the_results": {"notes": ["The plasma frequency is 3.60 eV in the ab plane and 1.80 along c, with a root mean square of 3.12. On their own k-mesh, these sums have 0.26 states per eV and atom at the Fermi level.", "The resistivity times λ is 27.0 × 10⁻¹⁶ Ω m² in the ab plane and 80.8 along c, with a harmonic mean of 34.7.", "The remaining notes are on the crystal's structure and ground state.", "The crystal's strongest bonds, judged by their lengths, formed layers before its relaxation, and now form a three-dimensional network.", "The spin density's absolute value adds up to 0.76 μB per formula unit, and the moments within atomic spheres, without their signs, to 0.02. Before it's relaxed, this state lies 8.0 meV per atom below the one without spin. Another pattern of the spins is too close in energy to rank, so the pattern is in doubt, and with it the bands near the Fermi level. DFT often gives a metal weak moments that the real one lacks, so this one's may not be real.", "The energy above the hull has no value, since the competing phases weren't searched for spins that no one atom holds, which could lower them too. The crystal's state without spin lies at least 70 meV per atom above the hull, by our list of measured and predicted phases in the same method, and perhaps much more."]}, "run_times": {"this_property": ["r²SCAN+rVV10 single point with band energies, 2 runs (10 atoms, 361 k-points, spin-polarised): 41 s (bands at 32 k-points) and 83 s (bands at 111 k-points) on 4 vCPUs (Intel Xeon).", "r²SCAN+rVV10 single point with band energies, 7 runs (10 atoms, 361 k-points, spin-polarised): from 46 s (bands at 320 k-points) to 3.2 min (bands at 468 k-points) on 16 vCPUs (Intel Xeon), summing to 13 min.", "BoltzTraP2, band interpolation and Boltzmann transport, 4 runs (10 atoms, 14 bands): from 6 s (32 irreducible k-points) to 16 s (1,403 irreducible k-points) on 4 vCPUs, summing to 47 s.", "Together these used 3.7 vCPU-hours."]}}